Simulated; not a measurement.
{"formula": "BaSr2Eu2Cl10", "space_group": "I4/mmm", "property": "refractive index and optical absorption", "method": {"name": "r²SCAN+rVV10 by independent particles, moved to HSE06's gap, without excitons, local fields, phonons or spin–orbit coupling", "program": "dft", "known_error": "We have no test on magnets, and in our tests on 54 other crystals with direct gaps over 1.2 eV, it missed the refractive index measured below the gap by 3% on average."}, "notes": ["The onsets share the error of HSE06's gap. In our tests on three rock-salt chalcogenides of divalent europium, HSE06's gap was 1 to 1.5 eV narrower than the measured one, and we have no test on its other compounds.", "Coordinates of k are in the reciprocal axes of the conventional cell.", "The remaining notes are on the crystal's structure and ground state.", "r²SCAN can make the volume of a compound of divalent Eu 5% too small.", "r²SCAN puts europium's filled 4f states too high, so the real gap may be much wider than r²SCAN's.", "r²SCAN+rVV10 can choose the wrong magnetic order, or give one to a crystal that really has none."], "caution": "Some of these results are doubtful; see the notes after them.", "structure": {"cell": {"a": 4.941, "c": 35.106}, "sites": [["Ba", "2a", 0, 0, 0], ["Sr", "4e", 0, 0, 0.2006], ["Eu", "4e", 0, 0, 0.3975], ["Cl", "4d", 0, 0.5, 0.25], ["Cl", "8g", 0, 0.5, 0.0539], ["Cl", "8g", 0, 0.5, 0.1513]], "relaxed_in": "r²SCAN+rVV10", "starting_structure": "a calculated one, made by putting other elements into a structure from the Materials Project or the Crystallography Open Database and relaxing it with the learned potential PET-OMat"}, "values": {"refractive_index_at_long_wavelengths": 1.69, "electronic_permittivity": 2.85, "refractive_index_at_589_nm": 1.71, "birefringence_at_long_wavelengths": 0.001, "birefringence_at_589_nm": 0.001, "abbe_number": 43, "onset_of_direct_absorption_at_1_per_μm_eV": 3.81, "onset_above_band_gap_eV": 0.16, "onset_of_direct_absorption_at_10_per_μm_eV": 4.66, "direct_absorption_at_589_nm_per_μm": 0, "efficiency_of_an_ideal_solar_cell_0.5_μm_thick_by_direct_absorption_percent": 0.2}, "ground_state": {"method": "r²SCAN+rVV10", "program": "dft", "energy_above_hull_meV_per_atom": 23, "magnetic_order": "ferromagnetic", "kind_of_order_is_decided_in_this_method": false}, "notes_on_the_results": {"notes": ["Every transition is moved up by 2.29 eV, which makes the least direct gap 3.67 eV, as in HSE06. That is also its band gap, to within 0.02 eV.", "The transition across r²SCAN+rVV10's least direct gap, at the zone-boundary point k = (0.5, 0.5, 0), is forbidden or nearly so: its Kane energy 2|p|²/m is under 0.01 eV. No transition at that point up to 3.0 eV higher has a mean Kane energy of 1 eV.", "The polarisations' onsets lie close together: their spread, from where one reaches 1 per μm to where all do, is 0.01 eV.", "Up to 11 eV, the mean ε₂, smoothed by 0.1 eV, has peaks of 0.63 at 4.7 eV, 0.37 at 5.8 eV and 6.9 at 10.5 eV.", "The shift exceeds the gap that it corrects, so the strength of the absorption near the edge is uncertain. Where that absorption is strong, the index is uncertain too, even at long wavelengths. In a magnet one shift for all transitions is crude, and those within an ion's own shell, which colour many such crystals, are missing. r²SCAN+rVV10 misplaces the f levels of Eu, so the transitions from or to them are unreliable.", "The remaining notes are on the crystal's structure and ground state.", "The magnetic order is undecided, since the lowest states are too close to rank with confidence.", "The gap depends on the order: in r²SCAN+rVV10 and on the same k-points, another state, with opposed spins and no net moment, has a gap that is 0.07 eV wider."]}, "run_times": {"this_property": ["HSE06 single point with band energies (15 atoms, 25 k-points, bands at 4 k-points, spin-polarised): 89 s on 16 vCPUs (Intel Xeon).", "r²SCAN+rVV10 single point with independent-particle optics (15 atoms, 128 k-points, 64-point k-mesh for the optics, 189 bands, k·p interpolation between the k-points, spin-polarised): 94 s on 16 vCPUs (Intel Xeon).", "r²SCAN+rVV10 single point with independent-particle optics (15 atoms, 128 k-points, 1 k-point for the optics, 63 empty bands, spin-polarised): 46 s on 16 vCPUs (AMD EPYC).", "Together these used 61 vCPU-minutes."]}}